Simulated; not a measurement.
{"formula": "Hf3O3N2", "space_group": "Cm", "property": "electric field gradients and quadrupole couplings", "method": {"name": "r²SCAN", "program": "dft", "known_error": "In our tests on 74 crystals, 83 quadrupole couplings of various elements lay typically 10% from the measured ones, and within 25% four times in five, though small ones can be far off."}, "notes": ["The gradients are for atoms at rest. Vzz is the tensor's principal value of largest size. A coupling is the size of eQVzz/h, for the isotope's tabulated quadrupole moment Q (Stone, IAEA, INDC(NDS)-0833, 2021). A site's number counts its element's sites in the structure's order.", "Spin–orbit coupling is left out, which can move the gradients at and beside Hf. In our tests it moved some heavy elements' by next to nothing, and Bi's in Bi₂Se₃ by over half.", "The remaining notes are on the crystal's structure and ground state.", "The gap in r²SCAN is typically 20 to 30% too narrow, by our tests."], "caution": "Some of these results are doubtful; see the notes after them.", "structure": {"cell": {"a": 10.465, "b": 4.037, "c": 10.541, "beta": 90.37}, "sites": [["Hf", "2a", 0, 0, 0], ["Hf", "2a", 0.0023, 0, 0.378], ["Hf", "2a", 0.0527, 0, 0.6809], ["Hf", "2a", 0.6686, 0, 0.1891], ["Hf", "2a", 0.7135, 0, 0.5004], ["Hf", "2a", 0.7164, 0, 0.8716], ["O", "2a", 0.1076, 0, 0.1846], ["O", "2a", 0.1689, 0, 0.866], ["O", "2a", 0.8147, 0, 0.3211], ["O", "2a", 0.8191, 0, 0.0563], ["O", "2a", 0.9043, 0, 0.5531], ["O", "2a", 0.9083, 0, 0.8248], ["N", "2a", 0.1591, 0, 0.5114], ["N", "2a", 0.5565, 0, 0.3553], ["N", "2a", 0.5621, 0, 0.0102], ["N", "2a", 0.6225, 0, 0.6931]], "relaxed_in": "r²SCAN", "starting_structure": "a calculated one from the Alexandria database"}, "values": {"sites": {"Hf1": {"Vzz_1e21_V_per_m2": 18.2, "asymmetry": 0.64, "isotope": "177Hf", "quadrupole_coupling_size_MHz": 1480, "highest_NQR_line_MHz": 303}, "Hf2": {"Vzz_1e21_V_per_m2": 28.2, "asymmetry": 0.05, "isotope": "177Hf", "quadrupole_coupling_size_MHz": 2302, "highest_NQR_line_MHz": 493}, "Hf3": {"Vzz_1e21_V_per_m2": 14.9, "asymmetry": 0.88, "isotope": "177Hf", "quadrupole_coupling_size_MHz": 1211, "highest_NQR_line_MHz": 238}, "Hf4": {"Vzz_1e21_V_per_m2": -28.7, "asymmetry": 0.74, "isotope": "177Hf", "quadrupole_coupling_size_MHz": 2340, "highest_NQR_line_MHz": 472}, "Hf5": {"Vzz_1e21_V_per_m2": -14.2, "asymmetry": 0.53, "isotope": "177Hf", "quadrupole_coupling_size_MHz": 1158, "highest_NQR_line_MHz": 241}, "Hf6": {"Vzz_1e21_V_per_m2": 7.83, "asymmetry": 0.36, "isotope": "177Hf", "quadrupole_coupling_size_MHz": 638, "highest_NQR_line_MHz": 135}, "O1": {"Vzz_1e21_V_per_m2": -0.23, "asymmetry": 0.42, "isotope": "17O", "quadrupole_coupling_size_MHz": 0.142, "highest_NQR_line_MHz": 0.041}, "O2": {"Vzz_1e21_V_per_m2": 0.181, "asymmetry": 0.08, "isotope": "17O", "quadrupole_coupling_size_MHz": 0.112, "highest_NQR_line_MHz": 0.033}, "O3": {"Vzz_1e21_V_per_m2": -1.34, "asymmetry": 0.06, "isotope": "17O", "quadrupole_coupling_size_MHz": 0.829, "highest_NQR_line_MHz": 0.249}, "O4": {"Vzz_1e21_V_per_m2": -1.22, "asymmetry": 0.49, "isotope": "17O", "quadrupole_coupling_size_MHz": 0.753, "highest_NQR_line_MHz": 0.217}, "O5": {"Vzz_1e21_V_per_m2": 0.74, "asymmetry": 0.92, "isotope": "17O", "quadrupole_coupling_size_MHz": 0.458, "highest_NQR_line_MHz": 0.123}, "O6": {"Vzz_1e21_V_per_m2": -1.03, "asymmetry": 0.25, "isotope": "17O", "quadrupole_coupling_size_MHz": 0.639, "highest_NQR_line_MHz": 0.189}, "N1": {"Vzz_1e21_V_per_m2": 0.6, "asymmetry": 0.78, "Vzz_axis": "at 75° to its shortest bond (to Hf)", "isotope": "14N", "quadrupole_coupling_size_MHz": 0.298, "highest_NQR_line_MHz": 0.281}, "N2": {"Vzz_1e21_V_per_m2": 1.18, "asymmetry": 0.47, "Vzz_axis": "towards a neighbouring Hf", "isotope": "14N", "quadrupole_coupling_size_MHz": 0.585, "highest_NQR_line_MHz": 0.507}, "N3": {"Vzz_1e21_V_per_m2": 0.59, "asymmetry": 0.49, "Vzz_axis": "towards a neighbouring Hf", "isotope": "14N", "quadrupole_coupling_size_MHz": 0.294, "highest_NQR_line_MHz": 0.256}, "N4": {"Vzz_1e21_V_per_m2": 0.98, "asymmetry": 0.43, "Vzz_axis": "at 87° to its shortest bond (to Hf)", "isotope": "14N", "quadrupole_coupling_size_MHz": 0.482, "highest_NQR_line_MHz": 0.414}}}, "ground_state": {"method": "r²SCAN", "program": "dft", "energy_above_hull_meV_per_atom": 20, "magnetic_order": "none"}, "notes_on_the_results": {"notes": ["By Löwdin's projections, N1's p orbital along the axis of Vzz holds 1.44 electrons, and the two across it 1.44 each on average; N2's p orbital along the axis of Vzz holds 1.43 electrons, and the two across it 1.45 each on average; N4's p orbital along the axis of Vzz holds 1.45 electrons, and the two across it 1.45 each on average. These counts move charge from anions to cations, so they compare only between sites with like neighbours, and to about 0.03 electron. In our tests an imbalance of under 0.2 electron followed the gradient poorly.", "Where the asymmetry is near 1, Vzz's sign and axis say little.", "The remaining notes are on the crystal's structure and ground state.", "The crystal lies 20 meV per atom above another structure of this formula, one from our own calculations in space group Cmc2_1."]}, "run_times": {"this_property": ["r²SCAN single point with electric field gradients (16 atoms, 180 k-points): 14 s on 16 vCPUs (AMD EPYC).", "r²SCAN single point (16 atoms, 180 k-points): 18 s on 16 vCPUs (AMD EPYC).", "Together these used 8.5 vCPU-minutes."]}}